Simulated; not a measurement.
{"formula": "CoRhPt2", "space_group": "P4/mmm", "property": "magnetocrystalline anisotropy and orbital moments", "method": {"name": "r²SCAN with spin–orbit coupling, in the projected form, by second variation, summed by tetrahedra", "program": "dft", "known_error": "On 20 ferromagnetic metals in our tests, given their measured structures and orders, it had the measured easy direction for 16 and the anisotropy constant within a factor of two for 10, but another order can reverse its sign. r²SCAN has no unique form for spins that can tilt. On 60 random magnets with small cells, in the DFT code but with smearing, older PAW data and coarser k-meshes, the spin–orbit part in its multicollinear form, which we trust less, differed from the projected form's by a median of 21%, and had the other sign for 6. In the projected form, second variation came within 10% of self-consistent runs for 56 of the 58 of those that had both."}, "notes": ["The anisotropy is for 0 K, and includes the dipolar energy. We haven't tested the orbital moments against measurements.", "The remaining notes are on the crystal's structure and ground state.", "r²SCAN puts the magnetic metals Cr, Fe and Co too low in energy beside many of their compounds, so one that has been made can seem unstable, most of all where that element is among its competing phases.", "r²SCAN can give a metal moments that are too large, or that the real one lacks, and can choose the wrong order."], "caution": "Some of these results are doubtful; see the notes after them.", "structure": {"cell": {"a": 3.816, "c": 3.856}, "sites": [["Co", "1a", 0, 0, 0], ["Rh", "1c", 0.5, 0.5, 0], ["Pt", "2e", 0, 0.5, 0.5]], "relaxed_in": "r²SCAN", "starting_structure": "a calculated one from the Alexandria database"}, "values": {"anisotropy_constant_MJ_per_m3": -0.023, "anisotropy_energy_meV_per_magnetic_atom": -0.0082, "easy_plane_at_right_angles_to": "c", "direction_is_clear_of_the_k_point_error": false, "spin_magnetisation_T": 0.65, "orbital_moments_μB": {"spins along c": {"Co": 0.105, "Rh": 0.045, "Pt": 0.054}, "spins along a": {"Co": 0.071, "Rh": 0.057, "Pt": 0.043}}}, "ground_state": {"method": "r²SCAN", "program": "dft", "energy_above_hull_meV_per_atom": 17, "magnetic_order": "ferromagnetic"}, "notes_on_the_results": {"notes": ["Spin–orbit coupling is added to the collinear state by second variation. In r²SCAN the spin moments within atomic spheres are Co 2.24, Rh 0.52, Pt 0.26 μB. The magnetic atoms are taken to be those of Co.", "The spins come out lying in the plane at right angles to c. Along c they cost 0.008 meV per magnetic atom more, so K = −0.023 MJ/m³, to within about 0.199 from the k-points and how they are summed. K is too near its error, so which direction is easier isn't settled.", "In meV per magnetic atom, the energy along a less that along c is made of +0.035 from spin–orbit coupling in second variation with smearing, −0.037 from removing the smearing and −0.006 from the dipolar fields between the atoms (without a sample's shape). Half the change in each element's spin–orbit energy is Co +0.551, Rh −0.221, Pt +0.055. That splits what two elements cause together equally between them, and would add up to the first part if second order were exact. Here the shares add up to +0.385, which is far from it, so they are at best a rough guide to which element causes the anisotropy.", "Orbital moments are means over a site's atoms, projected on orthogonalised (Löwdin) atomic orbitals, in second variation, and positive where parallel to the atom's spin.", "The anisotropy field 2|K|/M would be 0.091 T, but no field, magnetic hardness or energy product is given as a value, since K's sign isn't settled.", "The elements' parts add up to far more than the first part, as second order isn't enough, so second variation may be far off a self-consistent result.", "The dipolar part is summed over the spin density of the run without spin–orbit coupling. It leaves out each atom's field on itself, taking an atom to be all the points that lie nearest to it.", "In its projected form, r²SCAN sees the spin density only along the direction that is being tested, so a tilt of the spins away from that direction has no exchange field.", "By the DFT code's own check, second variation's spin–orbit part may be off even in sign, through terms of higher order in the coupling or too coarse a k-mesh.", "The finest k-mesh has 18,522 points. The directions' energies are summed on it by tetrahedra, which have no smearing but converge more slowly with the k-mesh. The density, the spin and orbital moments and the elements' shares have a Gaussian smearing of 0.1 eV. The PAW data and the cutoff, of 627 eV, are the defaults of the DFT code."]}, "run_times": {"this_property": ["r²SCAN single point (4 atoms, 686 k-points, spin-polarised): 15 s on 4 vCPUs (Intel Xeon).", "NumPy and SciPy, dipolar sum over the spin density: 1 s on 4 vCPUs (Intel Xeon).", "r²SCAN single point with force-theorem magnetic anisotropy, continued from the converged state, 2 runs (4 atoms, 686 k-points, spin-polarised): 91 s (5,488-point k-mesh for the non-self-consistent bands) and 2.7 min (18,522-point k-mesh for the non-self-consistent bands) on 4 vCPUs (Intel Xeon).", "Together these used 18 vCPU-minutes."]}}